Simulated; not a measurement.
{"formula": "MoTe4Br", "space_group": "P-1", "property": "band gap", "method": {"name": "HSE06, without phonons or spin–orbit coupling, but for the values that name the coupling", "program": "dft", "known_error": "We have no test on such crystals, and in our tests on other compounds of early transition metals HSE06 was usually wider than the measured gap, mostly an edge of absorption, by 0.4 to 1.0 eV."}, "notes": ["HSE06's band edges were sought on its k-mesh, at points where the ground state's bands lie at or near their edges, and where its own levels pointed to a narrower gap. So a place that symmetry doesn't fix is usually taken from those bands, and is only rough.", "The change that spin–orbit coupling makes to the gap is from HSE06 made self-consistent with it.", "Coordinates of k are in the reciprocal axes of the conventional cell."], "values": {"band_gap_eV": 1.32, "gap_type": "indirect", "valence_top_at": "zone-boundary point k = (0, 0.5, −0.5)", "conduction_bottom_at": "near k = (−0.34, 0.58, 0.08)", "least_direct_gap_eV": 1.37, "least_direct_gap_at": "zone-boundary point k = (0, 0.5, −0.5)", "band_gap_with_spin_orbit_eV": 1.29, "least_direct_gap_with_spin_orbit_eV": 1.32}, "structure": {"cell": {"a": 6.848, "b": 7.882, "c": 7.962, "alpha": 112.76, "beta": 102.87, "gamma": 101.44}, "sites": [["Mo", "2i", 0.2177, 0.5001, 0.4985], ["Te", "2i", 0.0354, 0.3851, 0.7283], ["Te", "2i", 0.1214, 0.8311, 0.6748], ["Te", "2i", 0.3895, 0.3578, 0.1906], ["Te", "2i", 0.4611, 0.2625, 0.5646], ["Br", "2i", 0.2561, 0.901, 0.083]], "relaxed_in": "r²SCAN+rVV10", "starting_structure": "a calculated one from the Materials Project"}, "ground_state": {"method": "r²SCAN+rVV10", "program": "dft", "energy_above_hull_meV_per_atom": 0, "band_gap_eV": 0.94, "band_gap_with_spin_orbit_eV": 0.92, "magnetic_order": "none"}, "run_times": {"this_property": ["HSE06 single point with band energies (12 atoms, 48 k-points, bands at 9 k-points): 26 s on 32 vCPUs (AMD EPYC).", "HSE06 single point with band energies (12 atoms, 18 k-points, bands at 2 k-points): 32 s on 16 vCPUs (AMD EPYC).", "HSE06 single point (12 atoms, 48 k-points): 66 s on 32 vCPUs (AMD EPYC).", "HSE06+SOC single point with band energies (12 atoms, 18 k-points, bands at 2 k-points): 1.7 min on 32 vCPUs (AMD EPYC).", "Together these used 1.9 vCPU-hours."]}}